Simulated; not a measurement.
{"formula": "CaIn2P2", "space_group": "R-3m", "property": "refractive index and optical absorption", "method": {"name": "r²SCAN+rVV10 by independent particles, moved to HSE06's gap, without excitons, local fields, phonons or spin–orbit coupling", "program": "dft", "known_error": "In our tests on 54 crystals with direct gaps over 1.2 eV, it missed the refractive index measured below the gap by 3% on average, while Abbe numbers were about a quarter too high, and absorption near the edge was often only half the measured."}, "notes": ["The onsets share the error of HSE06's gap. In our tests on 150 semiconductors to which it gave 1 to 4 eV, HSE06 missed the measured gap by 0.3 eV on average, and was up to about 1 eV too narrow in ionic ones.", "Coordinates of k are in the reciprocal axes of the conventional cell."], "caution": "Some of these results are doubtful; see the notes after them.", "values": {"refractive_index_at_long_wavelengths": 3.17, "electronic_permittivity": 10.1, "refractive_index_at_589_nm": 3.71, "refractive_index_at_589_nm_by_polarisation": {"across c": 3.59, "along c": 3.94}, "birefringence_at_long_wavelengths": 0.193, "birefringence_at_589_nm": 0.345, "abbe_number": null, "onset_of_direct_absorption_at_1_per_μm_eV": 1.5, "onset_above_band_gap_eV": 0.38, "onset_of_direct_absorption_at_10_per_μm_eV": 2.55, "direct_absorption_at_589_nm_per_μm": 3.3, "efficiency_of_an_ideal_solar_cell_0.5_μm_thick_by_direct_absorption_percent": 22.4}, "structure": {"cell": {"a": 4.037, "c": 26.088}, "sites": [["Ca", "3a", 0, 0, 0], ["In", "6c", 0, 0, 0.4468], ["P", "6c", 0, 0, 0.265]], "relaxed_in": "r²SCAN+rVV10", "starting_structure": "a calculated one from the Alexandria database"}, "ground_state": {"method": "r²SCAN+rVV10", "program": "dft", "energy_above_hull_meV_per_atom": 0, "magnetic_order": "none"}, "notes_on_the_results": {"notes": ["Every transition is moved up by 0.24 eV, which makes the least direct gap 1.26 eV, as in HSE06. The band gap in HSE06 is 1.12 eV, and without phonons nothing is absorbed between the two.", "The transition across r²SCAN+rVV10's least direct gap, at the zone-boundary point k = (0, 0, 1.5), is allowed: its Kane energy 2|p|²/m is 3.42 eV, as a mean over polarisations (0.00 across c and 10 along c).", "Some polarisation reaches 1 per μm at 1.29 eV, and at 2.10 eV all of them do, a spread of 0.81 eV. By axis, it is first reached at 2.10 eV across c and 1.29 eV along c.", "Up to 8 eV, the mean ε₂, smoothed, has a peak of 21 at 4.3 eV.", "Light of 589 nm lies above the direct gap, so the index there is the real part of a complex one, which we haven't tested and which can change fast with the wavelength. The mean index rises by 0.5581 from 656 to 486 nm, for an Abbe number of 4.9, which doesn't count, since the crystal absorbs at or near those wavelengths.", "Sunlight (AM1.5G) offers 43.8 mA/cm² above the band gap of 1.12 eV, of which a film 500 nm thick on a mirror, with no reflection at its front, absorbs 29.7 by direct transitions. With only the radiative loss of a perfect absorber with that gap, a film's efficiency would be 22.4%.", "The remaining notes are on the crystal's structure and ground state.", "At its size, the gap in r²SCAN+rVV10 is typically 20 to 40% too narrow, by our tests, and can be under half the real one."]}, "run_times": {"this_property": ["HSE06 single point with band energies (5 atoms, 121 k-points, bands at 4 k-points): 20 s on 16 vCPUs (AMD EPYC).", "r²SCAN+rVV10 single point with independent-particle optics, 2 runs (5 atoms, 338 k-points): 9 s (1 k-point for the optics, 14 empty bands) and 10 min (29 empty bands) on 4 vCPUs (AMD EPYC).", "Together these used 47 vCPU-minutes."]}}